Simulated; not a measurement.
{"formula": "Ce2PuBr8", "space_group": "C2/m", "property": "magnetic ordering temperature, exchange couplings and magnons", "method": {"name": "r²SCAN linear response, with a classical Monte Carlo", "program": "The DFT code and UppASD 6.0.2", "known_error": "Our tests had too few crystals with such spins to give its error, but a weak ferromagnet's temperature can be over ten times too high."}, "notes": ["These values belong to the calculated collinear order, which may well not be the real one, and another order would have others.", "Because of the f moments of Ce and Pu, none of the figures below is given as a value.", "The spins are turned slightly, with all the electrons free to relax, and the energy is mapped on E = −Σ J e·e over pairs of unit vectors, so a positive J favours parallel spins.", "The response is on a k-mesh of 144 points, with 232 empty bands and a smearing of 0.1 eV.", "The Curie–Weiss temperature is much rougher than an ordering temperature, and can have the wrong sign where couplings compete.", "The remaining notes are on the crystal's structure and ground state.", "r²SCAN leaves the 4f electron of trivalent Ce at the Fermi level, which can make an insulator a metal. A partly filled 4f shell has several states in r²SCAN, and a calculation can end in one that is up to 0.1 eV per atom above the lowest.", "A partly filled 5f shell has several states in r²SCAN, and a calculation can end in one that is up to 0.1 eV per atom above the lowest, with another gap and another ranking of the magnetic orders.", "r²SCAN+rVV10 can give a metal moments that are too large, or that the real one lacks, and can choose the wrong order."], "caution": "Some of these results are doubtful; see the notes after them.", "values": {"neel_temperature_K": null}, "structure": {"cell": {"a": 21.812, "b": 4.287, "c": 7.608, "beta": 90.3}, "sites": [["Ce", "4i", 0.3373, 0, 0.665], ["Pu", "2a", 0, 0, 0], ["Br", "4i", 0.1075, 0, 0.5494], ["Br", "4i", 0.1361, 0, 0.0401], ["Br", "4i", 0.2642, 0, 0.307], ["Br", "4i", 0.4832, 0, 0.7426]], "relaxed_in": "r²SCAN+rVV10", "starting_structure": "a calculated one from the Alexandria database"}, "ground_state": {"method": "r²SCAN+rVV10", "program": "dft", "energy_above_hull_meV_per_atom": 15, "magnetic_order": "antiferromagnetic"}, "notes_on_the_results": {"notes": ["An oxide or a halide without a gap is often a false metal, whose couplings can be far from the real crystal's.", "In this calculation it is a metal. Its spins are Ce 1.23 and Pu 5.53 μB, with what they induce around them. Spin–orbit coupling is left out, and the functional describes the f moments of Ce and Pu badly, so what follows may be far from the truth.", "The chief couplings in meV, each with the first atom's number of such neighbours and how their spins lie: Ce–Ce +3.6 (2 at 4.29 Å, parallel), +0.23 (2 at 5.03 Å, opposed); Pu–Pu +13.7 (2 at 4.29 Å, parallel); Ce–Pu +0.6 (2 at 4.86 Å, opposed), +0.11 (2 at 6.56 Å, opposed).", "All of one atom's couplings add up to: Ce +5.09, Pu +25.4 meV. In such a sum each counts as positive where it favours this order. The model fades them out between 7 and 14 Å, and each sum is of the faded ones, though the chief couplings are given whole. In the model, parallel spins lie 2.4 meV per spin below this order, with the structure held.", "Cooled in UppASD, the model ends in another collinear order, 2.4 meV per spin below this order. That gain is 28.7% of the cooled state's energy. In that state the Ce–Pu pairs at 4.86 Å that are opposed in this order have a mean cosine of +1.00, and the Ce–Ce pairs at 5.03 Å that are opposed in this order have a mean cosine of +1.00.", "In a classical Monte Carlo (UppASD) the cooled state orders at 26 K, against 111 K in mean field. That state isn't the collinear order that was calculated. Couplings from small turns may not hold so far from the calculated order, so they suggest only that turning some spins would lower it. The Curie–Weiss temperature is +108 K.", "The remaining notes are on the crystal's structure and ground state.", "The ground state's moments on plutonium are the spins alone, without the orbital moments that spin–orbit coupling brings. The real moments on plutonium, and their order, may be quite different, or they may vanish.", "r²SCAN puts the filled 5f levels of plutonium too high and the empty ones too low, which can close a gap. Such salts are usually insulators, so the real crystal may well have a gap.", "Spin–orbit coupling takes the ground state's density of states at the Fermi level from 0.96 to 1.36 per eV per atom. So large a change may come from a sharp peak, and is then unreliable."]}, "run_times": {"this_property": ["r²SCAN single point (22 atoms, 20 k-points, spin-polarised, light settings): 47 s on 16 vCPUs (Intel Xeon).", "r²SCAN single point with exchange couplings (22 atoms, 144 k-points, spin-polarised): 89 min on 32 vCPUs (Intel Xeon).", "UppASD, classical Heisenberg Monte Carlo temperature scan with the model's ground state (6 spins and 282 couplings per cell, supercells of some thousands of spins): 54 s on 16 vCPUs (AMD EPYC).", "Together these used 48 vCPU-hours."]}}